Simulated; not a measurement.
{"formula": "BiAsN", "space_group": "Cm", "property": "spontaneous polarisation and its reversal", "method": {"name": "r²SCAN+rVV10, with a search for a non-polar structure from which the Berry phase could be followed, at 0 K", "program": "The DFT code, with our own scripts for that search", "known_error": "In our tests on eight crystals a second program repeated the reference's energy within about 4 meV per atom, but those references all had sound paths to their crystals, and lay less than 200 meV per atom above them."}, "notes": ["The reference was relaxed with its symmetry held, and is given with its own axes, origin and order of sites.", "The search went on to far references, which take a large shear, or a shift of over 1.2 Å for some atom or 0.56 Å as a root mean square.", "References were sought only in the crystal's primitive cell. An antipolar order that needs a larger cell wasn't tried, and could lie far lower, even below the crystal.", "The values leave out spin–orbit coupling.", "The remaining notes are on the crystal's structure and ground state.", "The ground state's two gaps alone don't show whether spin–orbit coupling has inverted the bands.", "Without spin–orbit coupling, the gap in r²SCAN+rVV10 of a compound of Pb, Bi or Po can be far wider than the real one, as it is in PbTe and Bi₂Te₃."], "caution": "Some of these results are doubtful; see the notes after them.", "structure": {"cell": {"a": 6.876, "b": 3.976, "c": 13.144, "beta": 103.86}, "sites": [["Bi", "2a", 0, 0, 0], ["Bi", "2a", 0.1296, 0, 0.5558], ["As", "2a", 0.2786, 0, 0.8801], ["As", "2a", 0.5181, 0, 0.676], ["N", "2a", 0.4049, 0, 0.3014], ["N", "2a", 0.5116, 0, 0.2515]], "relaxed_in": "r²SCAN+rVV10", "starting_structure": "a calculated one from the Alexandria database"}, "values": {"spontaneous_polarisation_μC_per_cm2": null, "switching_barrier_upper_bound_meV_per_atom": null, "polar_well_depth_upper_bound_meV_per_atom": -7.8, "ideal_switching_field_upper_bound_MV_per_cm": null, "reference_energy_above_the_crystal_meV_per_atom": -7.8, "reference_structure": {"space_group": "C2/m", "cell": {"a": 6.989, "b": 4.04, "c": 12.059, "beta": 100.8}, "sites": [["Bi", "4i", 0.0702, 0, 0.2162], ["As", "4i", 0.3627, 0, 0.0896], ["N", "4i", 0.4346, 0, 0.5189]]}}, "ground_state": {"method": "r²SCAN+rVV10", "program": "dft", "energy_above_hull_meV_per_atom": 101, "magnetic_order": "none"}, "notes_on_the_results": {"notes": ["No polarisation or barrier is given. The reference is a non-polar structure halfway to the reversed crystal, but it has no gap, or one under 0.15 eV, in r²SCAN+rVV10 (whose gaps are usually too narrow). Each atom is taken straight to a nearby place of its kind in the reversed copy, so routes on which a group turns far, and most on which layers slide, aren't tried.", "A far one, in space group C2/m, lies 7.8 meV per atom below the crystal. It gives no polarisation, since it has no gap, or one under 0.15 eV, in r²SCAN+rVV10 (whose gaps are usually too narrow).", "A far one, in space group C2/m, lies 6.9 meV per atom below the crystal. It gives no polarisation, since it has no gap, or one under 0.15 eV, in r²SCAN+rVV10 (whose gaps are usually too narrow).", "The reference lies below the crystal, so the crystal is at best metastable.", "The remaining notes are on the crystal's structure and ground state.", "The crystal's relaxation moved far from the starting structure."]}, "run_times": {"this_property": ["r²SCAN+rVV10 relaxation, 9 runs (6 atoms): from 10 s (98 k-points, 9 steps) to 32 s (243 k-points, 9 steps) on 16 vCPUs, summing to 3.2 min.", "r²SCAN+rVV10 single point with band energies, 3 runs (6 atoms): from 9 s (128 k-points, bands at 216 k-points) to 29 s (160 k-points, bands at 411 k-points) on 16 vCPUs, summing to 49 s.", "r²SCAN+rVV10 single point with band energies, 8 runs (6 atoms): from 7 s (128 k-points, bands at 15 k-points) to 25 s (160 k-points, bands at 30 k-points) on 4 vCPUs, summing to 2.1 min.", "r²SCAN+rVV10 single point with Berry-phase polarisation, 12 runs (6 atoms, 8×8×8 k-mesh): 7 to 25 s each on 16 vCPUs, summing to 3.0 min.", "r²SCAN+rVV10 single point with Berry-phase polarisation, stopped by an error, 6 runs (6 atoms, 8×8×8 k-mesh): 20 s to 2.2 min each on 16 vCPUs, summing to 6.2 min.", "The learned potential PET-OMat, screening of polarisation-switching paths (6 atoms, 2 paths): 23 s on 4 vCPUs (AMD EPYC).", "Together these used 3.7 vCPU-hours."]}}